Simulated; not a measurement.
{"formula": "Tl3BiNp2S6", "space_group": "C2/m", "property": "effective masses", "method": {"name": "r²SCAN+rVV10 without spin–orbit coupling or phonons, as the bare bands' conductivity masses, averaged over each edge's carriers at 300 K", "program": "The DFT code and BoltzTraP2 26.3.1"}, "notes": ["A carrier's mass is the harmonic mean over directions.", "The distance to the next band is the least at one k-point, among the states within 0.1 eV of the edge.", "The moments are held in their order, which a real crystal may have lost at 300 K. Another order, even of nearly the same energy, can halve or double a heavy mass.", "Values are capped at 50 mₑ. A heavier mass is only rough, and the interpolation's noise can make it far too light.", "In reality an actinide's 5f bands are much changed by spin–orbit coupling and by correlation, which are left out, so the figures for any edge that is made of them are only a rough guide.", "The remaining notes are on the crystal's structure and ground state.", "A partly filled 5f shell has several states in r²SCAN, and a calculation can end in one that is up to 0.1 eV per atom above the lowest, with another gap and another ranking of the magnetic orders.", "The ground state's moments on neptunium are the spins alone, without the orbital moments that spin–orbit coupling brings. The real moments on neptunium, and their order, may be quite different, or they may vanish.", "r²SCAN puts the filled 5f levels of neptunium too high and the empty ones too low, so the real gap may be much wider than r²SCAN's.", "With spin–orbit coupling a gap in r²SCAN+rVV10 is usually too narrow, so it needn't be nearer the real one than the gap without.", "r²SCAN+rVV10 can choose the wrong magnetic order, or give one to a crystal that really has none."], "caution": "Some of these results are doubtful; see the notes after them.", "structure": {"cell": {"a": 7.108, "b": 12.367, "c": 7.778, "beta": 107.93}, "sites": [["Tl", "2a", 0, 0, 0], ["Tl", "4g", 0, 0.3329, 0], ["Bi", "2d", 0, 0.5, 0.5], ["Np", "4h", 0, 0.1658, 0.5], ["S", "4i", 0.2333, 0, 0.7066], ["S", "8j", 0.2363, 0.332, 0.7065]], "relaxed_in": "r²SCAN+rVV10", "starting_structure": "a calculated one from the Alexandria database"}, "values": {"electron_mass_mₑ": 0.33, "electron_masses_by_direction_mₑ": {"along [10−1]": 0.18, "at 5° from [101]": 0.55, "along b": 0.69}, "electron_density_of_states_mass_mₑ": 0.41, "effective_density_of_conduction_states_at_300_K_per_cm3": 6.7e+18, "distance_to_the_next_conduction_band_of_its_spin_eV": 0.56, "hole_mass_mₑ": 6.7, "hole_masses_by_direction_mₑ": {"at 3° from a": 2.3, "at 3° from the normal to the ab plane": "over 50", "along b": "over 50"}, "hole_density_of_states_mass_mₑ": 7.1, "effective_density_of_valence_states_at_300_K_per_cm3": 4.7e+20, "distance_to_the_next_valence_band_of_its_spin_eV": 0.23}, "ground_state": {"method": "r²SCAN+rVV10", "program": "dft", "energy_above_hull_meV_per_atom": 24, "magnetic_order": "antiferromagnetic"}, "notes_on_the_results": {"notes": ["Spin–orbit coupling, which is left out, takes much of r²SCAN+rVV10's gap, so the real masses may be far from these, and even several times lighter.", "Holes: 2.33 mₑ at 3° from a, 54 at 3° from the normal to the ab plane and 290 along b, with a harmonic mean of 6.65. Their density-of-states mass, with all bands and valleys, is 7.08 mₑ. At the edge's own wavevector, the next band of its spin lies 0.33 eV lower. Among the states within 0.1 eV of the edge, that vertical distance falls to about 0.23 eV.", "The gap of these bands, 0.47 eV, is well under HSE06's, 1.42, so a light band's mass is probably too light.", "The magnetic cell is twice as large as the crystal's primitive cell. That folds the bands, so the next band can be the same one, brought from another wavevector."], "on_the_method": {"known_error": "We have no test on magnets or on bands as narrow as its holes', whose masses depend strongly on the functional, and whose real carriers often hop as small polarons."}}, "run_times": {"this_property": ["r²SCAN+rVV10 single point with band energies, 7 runs (24 atoms, 80 k-points, spin-polarised): from 1.7 min (bands at 1 k-point) to 8.0 min (bands at 320 k-points) on 16 vCPUs, summing to 33 min.", "BoltzTraP2, band interpolation and Boltzmann transport (24 atoms, 16 bands, 727 irreducible k-points): 17 s on 4 vCPUs (AMD EPYC).", "Together these used 8.9 vCPU-hours."]}}